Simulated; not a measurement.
{"formula": "C15H10N4O2", "space_group": "P-1", "property": "relaxed structure and formation energy", "method": {"name": "r²SCAN+rVV10", "program": "dft", "known_error": "On molecular and organic crystals with hydrogen in our tests, none with a Hubbard U, it put 14 formation energies 0.1 eV per atom below their measured enthalpies, and made volumes 5% too small, on average. Its competing phases and elements may have used any of our builds. Put on one zero, their energies agreed within 0.13 meV per atom in nine of ten, but about one magnetic run in fifty ended in another state."}, "notes": ["The hull is built from a list of measured and predicted phases of these elements, in the same method. Most of those were relaxed by a learned potential and then loosely by DFT, which in a few left the potential's cell as it was.", "The formation energy leaves out zero-point energy, which matters with so much hydrogen.", "The cohesive energy is relative to free atoms, and not to free molecules.", "An organic compound can lie far above the hull and still keep, since its bonds change only over high barriers.", "The groups are judged by their atoms' distances, and leave out bonds to metals.", "A label such as C1 counts that element's sites, in the structure's order.", "The formation energy is relative to graphite, H₂ molecules, O₂ molecules and N₂ molecules.", "Our list of phases has no other structure of this formula, so none was compared.", "In a crystal of molecules, the gap in r²SCAN+rVV10 was typically 35 to 45% narrower than by G₀W₀ in our tests."], "structure": {"cell": {"a": 6.781, "b": 7.945, "c": 11.715, "alpha": 85.59, "beta": 82.71, "gamma": 73.07}, "sites": [["C", "2i", -0.0027, 0.2457, 0.0469], ["C", "2i", 0.0473, 0.3579, 0.1171], ["C", "2i", 0.1492, 0.1698, 0.9609], ["C", "2i", 0.2408, 0.3925, 0.1025], ["C", "2i", 0.2444, 0.0948, 0.5102], ["C", "2i", 0.2637, 0.5294, 0.735], ["C", "2i", 0.2597, 0.8344, 0.6595], ["C", "2i", 0.2549, 0.9221, 0.5435], ["C", "2i", 0.25, 0.1392, 0.3925], ["C", "2i", 0.2684, 0.6285, 0.5266], ["C", "2i", 0.2659, 0.7977, 0.4636], ["C", "2i", 0.264, 0.0138, 0.3124], ["C", "2i", 0.2707, 0.8402, 0.3467], ["C", "2i", 0.3446, 0.2026, 0.9457], ["C", "2i", 0.3939, 0.3134, 0.0155], ["H", "2i", 0.1185, 0.0843, 0.902], ["H", "2i", 0.1511, 0.7819, 0.9398], ["H", "2i", 0.2326, 0.1926, 0.5722], ["H", "2i", 0.2451, 0.2732, 0.364], ["H", "2i", 0.2681, 0.053, 0.2216], ["H", "2i", 0.2775, 0.7429, 0.2852], ["H", "2i", 0.3227, 0.4005, 0.6976], ["H", "2i", 0.3638, 0.5423, 0.7975], ["H", "2i", 0.4573, 0.1388, 0.8769], ["H", "2i", 0.4566, 0.6604, 0.9975], ["O", "2i", 0.2653, 0.8914, 0.7517], ["O", "2i", 0.2769, 0.4874, 0.4911], ["N", "2i", 0.0585, 0.5418, 0.7933], ["N", "2i", 0.0607, 0.5482, 0.2442], ["N", "2i", 0.2395, 0.5102, 0.1828], ["N", "2i", 0.2615, 0.661, 0.6435]], "relaxed_in": "r²SCAN+rVV10", "before_relaxation": {"source": "a measured one from the Crystallography Open Database", "space_group": "P-1", "cell": {"a": 6.948, "b": 8.004, "c": 12.03, "alpha": 85.72, "beta": 81.28, "gamma": 73.4}, "sites": [["C", "2i", 0.0002, 0.2464, 0.0453], ["C", "2i", 0.0523, 0.3524, 0.1151], ["C", "2i", 0.1461, 0.1745, 0.9594], ["C", "2i", 0.24, 0.3845, 0.1003], ["C", "2i", 0.2461, 0.0891, 0.5102], ["C", "2i", 0.2508, 0.5372, 0.7357], ["C", "2i", 0.2517, 0.8373, 0.6586], ["C", "2i", 0.2534, 0.9194, 0.5443], ["C", "2i", 0.2547, 0.1289, 0.3963], ["C", "2i", 0.2638, 0.6293, 0.5314], ["C", "2i", 0.2639, 0.7957, 0.4684], ["C", "2i", 0.2658, 0.005, 0.3202], ["C", "2i", 0.2701, 0.8351, 0.3548], ["C", "2i", 0.3374, 0.2041, 0.9443], ["C", "2i", 0.3877, 0.3081, 0.0127], ["H", "2i", 0.1176, 0.1039, 0.9098], ["H", "2i", 0.1265, 0.7742, 0.9437], ["H", "2i", 0.236, 0.1732, 0.5618], ["H", "2i", 0.2528, 0.2416, 0.3703], ["H", "2i", 0.2706, 0.0361, 0.244], ["H", "2i", 0.277, 0.7515, 0.3035], ["H", "2i", 0.3062, 0.4215, 0.7056], ["H", "2i", 0.3375, 0.5507, 0.7884], ["H", "2i", 0.4333, 0.1509, 0.8855], ["H", "2i", 0.485, 0.6724, 0.9984], ["O", "2i", 0.2515, 0.8968, 0.7474], ["O", "2i", 0.2735, 0.4891, 0.4978], ["N", "2i", 0.0501, 0.5519, 0.7948], ["N", "2i", 0.068, 0.5349, 0.2431], ["N", "2i", 0.2433, 0.4968, 0.1805], ["N", "2i", 0.2525, 0.6656, 0.6446]]}}, "values": {"formation_energy_eV_per_atom": -0.071, "energy_above_hull_meV_per_atom": 254, "cohesive_energy_eV_per_atom": 5.36, "band_gap_eV": 2.58, "gap_is_direct": false, "least_direct_gap_eV": 2.68, "density_g_per_cm3": 1.54, "volume_Å3_per_atom": 9.65, "magnetic_order": "none", "covalent_groups_of_non_metals_per_formula_unit": {"C15H10N4O2": 1}, "dimensions_of_bonding": 0, "is_polar": false, "nearest_neighbours_Å": {"C–H": 1.08, "C–O": 1.21, "N–N": 1.29, "C–N": 1.36, "C–C": 1.38}, "neighbours": {"C1, C3, C5, C9, C12, C13, C14 and C15": "1 H at 1.08 Å and 2 C at 1.38 to 1.41 Å (C–C–C 116 to 122°)", "C2 and C4": "1 N at 1.36 to 1.37 Å and 2 C at 1.40 Å", "C6": "2 H at 1.09 Å (110° apart) and 2 N at 1.44 and 1.45 Å (N–C–N 113°)", "C7 and C10": "1 O at 1.21 Å, 1 N at 1.40 to 1.41 Å and 1 C at 1.48 Å", "C8 and C11": "3 C at 1.38 to 1.48 Å", "H1, H2, H3, H4, H5, H6, H7, H8, H9 and H10": "1 C at 1.08 to 1.09 Å", "O1 and O2": "1 C at 1.21 Å", "N1": "1 N at 1.35 Å and 2 C at 1.36 and 1.45 Å", "N2": "2 N at 1.29 and 1.35 Å (109° apart)", "N3": "1 N at 1.29 Å and 1 C at 1.37 Å (N–N–C 109°)", "N4": "3 C (1 at 1.40, 1 at 1.41 and 1 at 1.44 Å)"}, "lowest_mixture_of_other_formulas": [{"formula": "C", "share_of_atoms": 0.435}, {"formula": "NH4CH2O2N", "space_group": "Ibam", "share_of_atoms": 0.355, "formation_energy_eV_per_atom": -0.731, "structure_is_from": "the Materials Project"}, {"formula": "NH3", "space_group": "P2_13", "share_of_atoms": 0.129, "formation_energy_eV_per_atom": -0.365, "structure_is_from": "the Materials Project"}, {"formula": "C3H6N6", "space_group": "P2_1/c", "share_of_atoms": 0.081, "formation_energy_eV_per_atom": -0.23}], "energy_above_that_mixture_meV_per_atom": 254}, "measured": ["Measured at an unlisted temperature: a = 6.948 Å, b = 8.004 Å, c = 12.030 Å, α = 85.72°, β = 81.28° and γ = 73.40° (Wang et al., Acta Crystallographica E, 2008; COD 2219237). The relaxed volume is 5.5% smaller. In the measured cell, the relaxed fractional coordinates put every atom but H within 0.12 Å of its measured place, and every H within 0.30 Å. A measured place of H is often rough, above all where it was found with X-rays, which hardly see H and put it too near the atom that it is bonded to."], "notes_on_the_results": {"notes": ["DFT reaches this structure both by itself and after a learned potential has taken the relaxation's first steps. No distortion of lower symmetry was looked for, except any that an order of spins or orbitals brings, so the crystal may be unstable against one.", "Its volume ends 6% smaller than in the measured structure from which it began. The calculation leaves out thermal and zero-point expansion.", "The strongest bonds, judged by their lengths, form separate C₁₅H₁₀O₂N₄ groups, and the shortest contact between those is H–H at 2.18 Å. Between atoms other than H it is C–O at 2.93 Å.", "No moments survive from a start with parallel spins.", "The band gap is indirect, from the zone-boundary point k = (0.5, 0.5, 0) to the zone-boundary point k = (0.5, 0, 0.5). The least direct gap lies at a point near k = (0.48, 0.26, −0.02). Here k is in the reciprocal axes of the conventional cell."]}, "run_times": {"relaxation_and_ground_state": ["The learned potential PET-MAD, first guess at the structure, which DFT may not use (62 atoms): 52 s on 4 vCPUs (AMD EPYC).", "r²SCAN+rVV10 single point, 2 runs (62 atoms, 18 k-points, spin-polarised): 19 to 25 s each on 16 vCPUs (Intel Xeon).", "r²SCAN+rVV10 relaxation, 4 runs (62 atoms): from 9 s (18 k-points, 2 steps) to 68 s (18 k-points, 16 steps) on 16 vCPUs, summing to 2.7 min.", "r²SCAN+rVV10 single point with band energies, 2 runs (62 atoms, 18 k-points): 24 s (bands at 52 k-points) and 33 s (bands at 75 k-points) on 16 vCPUs (Intel Xeon).", "Together these used 74 vCPU-minutes."]}}